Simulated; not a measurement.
{"formula": "CsV4Se8O24Cl", "space_group": "I4", "property": "electric field gradients and quadrupole couplings", "method": {"name": "r²SCAN+U (U = 1 eV on V)", "program": "dft", "known_error": "In our tests on 74 crystals, none a known magnet or with a U, 83 quadrupole couplings lay typically 10% from the measured ones, but small ones can be far off, and in four salts with nearly degenerate d orbitals Fe's Mössbauer splittings were mostly 1.6 to 3 times too large."}, "notes": ["The gradients are for atoms at rest. Vzz is the tensor's principal value of largest size. A coupling is the size of eQVzz/h, for the isotope's tabulated quadrupole moment Q (Stone, IAEA, INDC(NDS)-0833, 2021). A site's number counts its element's sites in the structure's order.", "The gradients are those of the magnetic state, whose order, uneven filling of the orbitals or slight distortion can give a site a gradient or an asymmetry that the structure's symmetry forbids. Where it makes a site's atoms differ, the largest is given. An NQR line leaves out the hyperfine field of that order, which would split it.", "The remaining notes are on the crystal's structure and ground state.", "r²SCAN+U can choose the wrong magnetic order, or give one to a crystal that really has none.", "A U can give moments to a compound with one d electron that really has none, as it does the metal SrVO₃, and VO₂, whose ions really pair."], "caution": "The crystal's structure or ground state is in some doubt; see the notes after the results.", "structure": {"cell": {"a": 12.937, "c": 7.086}, "sites": [["Cs", "2a", 0, 0, 0.0025], ["V", "8c", 0.2432, 0.2536, 0.7889], ["Se", "8c", 0.0329, 0.2305, 0.5068], ["Se", "8c", 0.0532, 0.6581, 0.008], ["Cl", "2a", 0, 0, 0.5019], ["O", "8c", 0.0395, 0.3763, 0.5098], ["O", "8c", 0.1021, 0.7207, 0.1954], ["O", "8c", 0.1044, 0.7212, 0.8224], ["O", "8c", 0.1065, 0.2055, 0.6959], ["O", "8c", 0.1092, 0.2078, 0.3196], ["O", "8c", 0.2101, 0.2742, 0.0094]], "relaxed_in": "r²SCAN+U (U = 1 eV on V)", "starting_structure": "a measured one from the Crystallography Open Database"}, "values": {"sites": {"Cs": {"Vzz_1e21_V_per_m2": -8.51, "asymmetry": 0.0, "isotope": "133Cs", "quadrupole_coupling_size_MHz": 0.706, "highest_NQR_line_MHz": 0.151}, "V": {"Vzz_1e21_V_per_m2": 2.56, "asymmetry": 0.46, "isotope": "51V", "quadrupole_coupling_size_MHz": 3.22, "highest_NQR_line_MHz": 0.675}, "Se1": {"Vzz_1e21_V_per_m2": -39.7, "asymmetry": 0.41}, "Se2": {"Vzz_1e21_V_per_m2": -39.0, "asymmetry": 0.25}, "Cl": {"Vzz_1e21_V_per_m2": -5.79, "asymmetry": 0.0, "Vzz_axis": "along c", "isotope": "35Cl", "quadrupole_coupling_size_MHz": 11.4, "highest_NQR_line_MHz": 5.72}, "O1": {"Vzz_1e21_V_per_m2": 15.3, "asymmetry": 0.71, "isotope": "17O", "quadrupole_coupling_size_MHz": 9.47, "highest_NQR_line_MHz": 2.63}, "O2": {"Vzz_1e21_V_per_m2": 14.0, "asymmetry": 0.18, "isotope": "17O", "quadrupole_coupling_size_MHz": 8.65, "highest_NQR_line_MHz": 2.58}, "O3": {"Vzz_1e21_V_per_m2": 14.1, "asymmetry": 0.22, "isotope": "17O", "quadrupole_coupling_size_MHz": 8.71, "highest_NQR_line_MHz": 2.59}, "O4": {"Vzz_1e21_V_per_m2": 14.0, "asymmetry": 0.2, "isotope": "17O", "quadrupole_coupling_size_MHz": 8.67, "highest_NQR_line_MHz": 2.58}, "O5": {"Vzz_1e21_V_per_m2": 14.1, "asymmetry": 0.24, "isotope": "17O", "quadrupole_coupling_size_MHz": 8.75, "highest_NQR_line_MHz": 2.59}, "O6": {"Vzz_1e21_V_per_m2": -1.23, "asymmetry": 0.66, "isotope": "17O", "quadrupole_coupling_size_MHz": 0.759, "highest_NQR_line_MHz": 0.212}}}, "ground_state": {"method": "r²SCAN+U", "program": "dft", "energy_above_hull_meV_per_atom": 0, "magnetic_order": "ferromagnetic", "kind_of_order_is_decided_in_this_method": false}, "notes_on_the_results": {"notes": ["By Löwdin's projections, Cl's p orbital along the axis of Vzz holds 1.89 electrons, and the two across it 1.82 each on average. These counts move charge from anions to cations, so they compare only between sites with like neighbours, and to about 0.03 electron. In our tests an imbalance of under 0.2 electron followed the gradient poorly.", "The remaining notes are on the crystal's structure and ground state.", "The magnetic order is undecided, since the lowest states are too close to rank with confidence.", "The gap depends on the order: in r²SCAN+U and on the same k-points, another state, with opposed spins and no net moment, has a gap that is 0.05 eV wider.", "The electrons with a U may settle in several states, and this is the lowest that a search found in this cell."]}, "run_times": {"this_property": ["r²SCAN+U single point with electric field gradients (38 atoms, 80 k-points, spin-polarised): 95 s on 16 vCPUs (AMD EPYC).", "r²SCAN+U single point (38 atoms, 80 k-points, spin-polarised): 1.8 min on 16 vCPUs (AMD EPYC).", "Together these used 54 vCPU-minutes."]}}